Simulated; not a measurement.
{"material": "amorphous C₇₆H₂₄ at 2.646 g/cm³", "nominal_atomic_percent": {"C": 76.0, "H": 24.0}, "how_its_cells_were_made": "Learned potentials (NEPs) cooled 6 melts of about 118 atoms (starting temperature 4000 K) at 8.8 to 560 K/ps, at the stated density. Of several coolings of each, the amorphous one of lowest energy was annealed by the learned potential PET-MAD. The amorphous ones were 6 from NEP89. VASP, in r²SCAN+rVV10 without spin, then relaxed each glass's atoms at 0 K. Springs hindered gas molecules from forming while it was hot. The density is an input. So fast a quench leaves far more dangling bonds than a real film has, and the composition may really crystallise or unmix.", "cell": "Number 1 of 6. One cell's values scatter about the glass's.", "atoms_in_the_cell": {"C": 89, "H": 28}, "structure": {"method": "A learned potential's quench, last relaxed in r²SCAN+rVV10 by our DFT code.", "cubic_cell_side_angstrom": 8.83, "positions_angstrom": {"C": [[5.33, 2.95, 7.86], [8.41, 5.96, 2.72], [1.63, 4.23, 3.35], [5.87, 7.53, 0.55], [4.2, 7.17, 7.67], [7.96, 6.87, 7.4], [0.36, 6.63, 5.03], [2.25, 3.0, 2.7], [0.13, 2.05, 0.36], [1.39, 1.62, 2.83], [1.85, 0.68, 1.72], [0.07, 7.27, 0.74], [5.66, 1.56, 8.34], [1.39, 7.37, 2.83], [5.78, 5.55, 7.12], [6.37, 6.75, 3.09], [3.09, 4.75, 0.87], [3.79, 3.16, 7.95], [3.29, 7.82, 8.65], [8.68, 1.89, 2.7], [6.33, 2.55, 4.16], [6.26, 1.57, 3.02], [3.82, 7.5, 6.23], [0.27, 4.06, 5.27], [5.96, 4.96, 4.64], [2.22, 4.81, 7.25], [2.65, 4.15, 5.94], [8.45, 8.28, 7.57], [0.19, 6.15, 6.52], [8.33, 4.01, 7.85], [6.21, 7.28, 5.47], [8.53, 4.7, 6.49], [0.29, 8.4, 0.04], [5.71, 3.92, 0.13], [6.46, 6.89, 6.93], [5.98, 0.82, 5.92], [7.64, 0.8, 2.88], [1.32, 7.31, 4.29], [7.75, 0.28, 4.28], [8.25, 4.02, 1.63], [2.46, 0.46, 6.91], [0.2, 4.55, 2.84], [8.23, 4.4, 4.14], [6.69, 6.28, 4.47], [0.39, 6.95, 2.07], [3.42, 4.67, 8.18], [5.87, 4.53, 6.08], [3.13, 2.81, 6.57], [8.58, 4.84, 0.27], [6.96, 5.81, 2.12], [6.67, 6.27, 0.66], [8.83, 0.87, 4.9], [3.23, 8.52, 3.54], [8.03, 6.28, 0.03], [5.8, 3.25, 6.46], [0.89, 0.81, 0.54], [4.71, 7.34, 5.22], [3.37, 2.33, 0.4], [5.81, 5.29, 8.62], [6.0, 2.21, 5.46], [0.72, 2.09, 6.86], [3.45, 7.67, 1.19], [2.07, 1.83, 6.69], [8.62, 1.52, 6.1], [1.54, 6.14, 7.21], [2.59, 3.36, 1.23], [0.2, 2.74, 8.01], [6.81, 4.32, 2.28], [4.8, 1.55, 0.8], [5.95, 3.51, 1.42], [2.74, 0.13, 8.24], [1.55, 4.08, 4.89], [6.62, 8.71, 5.16], [6.77, 3.96, 3.82], [2.4, 1.14, 0.39], [1.36, 1.01, 4.29], [5.59, 7.83, 7.87], [8.44, 2.6, 1.47], [4.5, 5.71, 7.89], [5.05, 7.18, 2.84], [4.78, 7.45, 1.48], [5.41, 0.48, 7.3], [2.76, 8.43, 5.93], [8.15, 5.96, 4.22], [5.74, 2.2, 1.76], [2.18, 8.53, 4.59], [2.49, 8.22, 2.25], [4.29, 7.57, 3.86], [3.57, 2.84, 3.37]], "H": [[3.97, 5.05, 1.43], [3.71, 0.66, 3.53], [3.52, 2.58, 4.41], [7.65, 0.17, 7.52], [8.49, 2.53, 3.55], [1.53, 4.09, 7.68], [1.65, 3.34, 0.7], [7.3, 3.72, 7.78], [6.71, 1.53, 8.64], [2.15, 6.82, 6.66], [1.86, 1.76, 4.92], [0.31, 8.48, 6.77], [4.35, 0.57, 7.16], [7.5, 4.81, 6.18], [3.51, 4.69, 5.53], [4.55, 0.57, 1.14], [0.82, 4.95, 0.35], [4.13, 3.77, 3.28], [7.54, 0.14, 2.01], [3.91, 2.32, 5.98], [2.31, 5.06, 3.14], [1.48, 6.53, 8.21], [4.14, 2.09, 2.87], [6.98, 7.64, 2.94], [4.94, 5.08, 4.26], [7.63, 1.69, 6.44], [2.34, 5.51, 1.08], [5.58, 0.76, 3.3]]}}, "density": {"method": "It's an input.", "g_per_cm3": 2.65}, "pressure": {"method": "The static pressure at that density, in r²SCAN+rVV10 by our DFT code.", "known_error": "It was within 1.5 GPa of VASP's in 19 films. It depends on the quench, and isn't a prediction of a deposited film's stress.", "caution": "Some of these results are doubtful; see the notes after them.", "gpa": 16.2, "notes_on_the_results": {"caution": ["At this density the quenched network is strongly compressed, so the values below aren't those of a film that is free of stress."]}}, "thermal_conductivity": {"method": "Calculated by the harmonic theory of Allen and Feldman, in r²SCAN+rVV10 without spin, by our plane-wave PAW DFT code. That relaxed the cell's atoms again at its volume, to 0.003 eV/Å, and found its force constants by perturbation theory, at 500 eV and the k-point (¼, ¼, ¼). They were interpolated to 4×4×4 wavevectors. The long-ranged forces of the Born charges are left out in this cell, where the filled and empty levels at that k-point, which may be a defect's, lie within 0.5 eV, and the levels there are smeared by 0.05 eV. A mode's diffusivity sums its couplings to the others by the heat flux, and we gave that sum's delta function a Gaussian's standard deviation of 3 meV, which is four spacings of the lower half of the modes. The modes have Bose–Einstein statistics, and the structure is frozen at every temperature. Anharmonicity, the long free paths of sound waves, any electrons' heat and a film's interfaces are left out.", "known_error": "It failed its check, and can read far too low. For 17 films of silicon nitride, silicon and carbon at room temperature, it gave a median 0.7 of the measured value, and 0.4 to 1.0 for eight in ten. It told them apart no better than one constant does. Hydrogenated silicon came out at a third of the measured value, and a bulk diamond-like carbon at under a tenth. Three carbon films read 0.8 to 1.5 at room temperature, and 0.4 to 0.9 at 100 K.", "cautions": ["Some of these results are doubtful; see the notes after them."], "at_300_k_w_per_m_k": 1.83, "along_x_y_and_z_at_300_k_w_per_m_k": [1.43, 1.58, 2.49], "by_temperature_w_per_m_k": {"100 K": 0.425, "150 K": 0.799, "200 K": 1.18, "250 K": 1.53, "300 K": 1.83, "400 K": 2.3, "500 K": 2.62, "600 K": 2.84}, "notes_on_the_results": {"cautions": ["In this cell, halving or doubling the Gaussian changes the value at 300 K by 13%.", "In this cell, halving or doubling the Gaussian changes the value at 100 K by 40%."]}}, "run_times": ["r²SCAN+rVV10 relaxation, perturbation theory and Allen–Feldman sums in our DFT code (117 atoms): 321 s on 16 vCPUs (AMD EPYC)."]}